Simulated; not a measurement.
{"pair": "I–Ta", "atomic_numbers": [53, 73], "series": ["Short-range repulsion between I and another atom", "Short-range repulsion between Ta and another atom"], "about": "The energy of two neutral atoms as they're pushed together, over that of the separate atoms in the same method. It sets how an ion scatters and slows in plasma etching, sputtering and implantation. Each value is that of the lowest electronic state found with the nuclei at rest. A real collision can be too fast to stay in that state, and can eject electrons, and in a solid the neighbours change the last few eV.", "method": "All-electron calculations in PySCF, spin-unrestricted, with scalar relativity (spin-free X2C), Gaussian nuclei, density fitting and no spin–orbit coupling. The basis is Dyall's uncontracted all-electron triple-zeta one, to which we added even-tempered diffuse functions, and d and f functions in its gaps. It has no counterpoise correction. Of the functionals, r²SCAN is the main one, and only ωB97M-V has a term for dispersion.", "search": "At each distance r²SCAN searched the spins and the numbers of filled σ, π, δ and φ orbitals, in the like double-zeta basis, with real orbitals and the symmetry C2v. It moved one electron at a time, tried the neighbouring distances' configurations and orbitals, and tried opposite spins on the two atoms. The other methods ranked up to twelve of its configurations within 2 eV of its lowest, in that basis. Its own lowest few and each of theirs were then run in the triple-zeta basis, where each method gives its lowest. They all start from r²SCAN's orbitals, so they can miss a state that it puts higher or lacks, as where Hartree–Fock would part the two spins further, or slide into another of the same symmetry. No solution's stability was tested, so one may be a saddle point, and too high. For each free atom, up to eight within 2 eV were run in every method. A d-block atom was also run from every high-spin filling of its s and d orbitals, and of their hybrids. Under about 100 eV, Hartree–Fock then made a like search of its own for the pair, and gives the lower of its two results. MP2 and CCSD(T) weren't run on that search's states.", "correlated_methods": "CCSD(T) is unrestricted MP2 in the triple-zeta basis, plus the difference between CCSD(T) and MP2 in the double-zeta one, without its highest empty orbitals. For the pair it's the lowest over the configurations that are lowest in r²SCAN, ωB97M-V or MP2. A run with an amplitude over 0.6 has broken down, and isn't counted, for the pair or for an atom. CCSD(T) also needs the same Hartree–Fock determinant in both bases. So under 100 eV it isn't given where a jump in the difference between their MP2 correlation energies suggests otherwise, as at about 0.2% of points. MP2 and CCSD(T) correlate the outer 44 of the 126 electrons, and are given only at distances where a gap still lies between those and the rest. In MP2 tests of four heavy pairs that freeze shallow shells, that raised the repulsion by up to 4% at 20 to 110 eV, and by up to 16% at a few eV.", "formulas": "ZBL, Kr–C and Molière aren't calculations of this pair. They're the general screened Coulomb formulas that simulators of sputtering and implantation use, with the last two on Firsov's screening length, as in SDTrimSP's manual (Mutzke et al., report IPP 2019-02).", "numerical_checks": "A sample of 89 pairs was searched again, about twice as widely. Atoms with open d shells are the hardest to search, and there is one such atom in 39 of those pairs, and two in 14. Of the sample's 1845 distances, the second search was over 0.05 eV lower at 5 (at worst by 0.08 eV, for Mg–La at 2.2 Å, or 4% of its energy of 2.11 eV), and the first at 4 (at worst by 0.12 eV, for Br–Zr at 2 Å, or 7.1% of its energy of -1.67 eV). At 24 test geometries of 12 pairs, a much finer grid, exact integrals on the same density, and dropping fewer nearly dependent functions each moved r²SCAN's repulsion by at most 0.004 eV, and at most 0.7%.", "lab_check": "This sort of pair hasn't been checked against measurements, which we have only for pairs of noble gases. Pairs of noble gases missed our check against 26 curves of 14 pairs, which were fitted to the scattering of fast beams between 1954 and 1974, and mostly come from one review (Leonas, Sov. Phys. Usp. 15, 266 (1973)). At the middles of those curves, from 0.4 to 78 eV, r²SCAN's closest approach is off by a mean 5.4% (the mark was 5%, the signed mean is +3.7% and the worst 13%), CCSD(T)'s by 5.4% and the ZBL formula's by 9.7%. In its changes between pairs, of a mean 0.61 Å, r²SCAN is off by 21% (the mark was a third), with the right sign in 219 of the 222 over 0.1 Å.", "doubts": ["All the methods lack spin–orbit coupling, which is strong in Ta. In rough tests of six pairs with W, Pt, Pb or Bi (smeared r²SCAN without spin, in the double-zeta basis), it raised the repulsion by 8 to 48% at 2 to 5 eV, and moved it by up to 5% near 35 eV, and by at most 0.6% over 200 eV. So the last few eV are probably too low, and the free atom's spin needn't be the real one's.", "Some of these results are doubtful; see the notes after them."], "free_atoms_in_r²SCAN": {"I": {"spin": 1, "highest_filled_level_eV": -7.0}, "Ta": {"spin": 3, "highest_filled_level_eV": -4.72}}, "energies_eV": [{"distance_Å": 0.4, "r²SCAN": 8369.7, "LDA": 8349.2, "PBE0": 8364.6, "ωB97M-V": 8369.9, "Hartree–Fock": 8377.1, "ZBL": 9295.9, "Kr–C": 8103.6, "Molière": 9821.4}, {"distance_Å": 0.45, "r²SCAN": 5775.6, "LDA": 5759.3, "PBE0": 5772.4, "ωB97M-V": 5776.9, "Hartree–Fock": 5783.2, "ZBL": 6546.8, "Kr–C": 5634.9, "Molière": 7095.1}, {"distance_Å": 0.5, "r²SCAN": 4119.1, "LDA": 4105.9, "PBE0": 4117.0, "ωB97M-V": 4120.8, "Hartree–Fock": 4126.3, "ZBL": 4716.8, "Kr–C": 4007.6, "Molière": 5202.8}, {"distance_Å": 0.6, "r²SCAN": 2250.2, "LDA": 2239.8, "PBE0": 2249.2, "ωB97M-V": 2252.1, "Hartree–Fock": 2259.4, "MP2": 2248.5, "CCSD(T)": 2252.3, "ZBL": 2581.0, "Kr–C": 2137.8, "Molière": 2888.3}, {"distance_Å": 0.7, "r²SCAN": 1285.7, "LDA": 1277.3, "PBE0": 1285.4, "ωB97M-V": 1287.9, "Hartree–Fock": 1296.2, "MP2": 1283.3, "CCSD(T)": 1287.8, "ZBL": 1489.0, "Kr–C": 1202.5, "Molière": 1652.3}, {"distance_Å": 0.8, "r²SCAN": 760.6, "LDA": 753.7, "PBE0": 760.7, "ωB97M-V": 762.6, "Hartree–Fock": 770.5, "MP2": 757.9, "CCSD(T)": 762.0, "ZBL": 893.8, "Kr–C": 702.3, "Molière": 965.4}, {"distance_Å": 0.9, "r²SCAN": 471.0, "LDA": 465.2, "PBE0": 471.2, "ωB97M-V": 472.7, "Hartree–Fock": 479.9, "MP2": 468.6, "CCSD(T)": 472.1, "ZBL": 553.7, "Kr–C": 421.3, "Molière": 573.1}, {"distance_Å": 1.0, "r²SCAN": 302.6, "LDA": 297.4, "PBE0": 302.8, "ωB97M-V": 304.1, "Hartree–Fock": 310.9, "MP2": 300.5, "CCSD(T)": 303.5, "ZBL": 352.4, "Kr–C": 257.8, "Molière": 344.5}, {"distance_Å": 1.1, "r²SCAN": 198.3, "LDA": 193.6, "PBE0": 198.4, "ωB97M-V": 199.6, "Hartree–Fock": 206.2, "MP2": 196.2, "CCSD(T)": 199.1, "ZBL": 229.6, "Kr–C": 160.0, "Molière": 209.2}, {"distance_Å": 1.2, "r²SCAN": 131.6, "LDA": 127.5, "PBE0": 131.8, "ωB97M-V": 132.8, "Hartree–Fock": 139.0, "MP2": 129.6, "CCSD(T)": 132.3, "ZBL": 152.8, "Kr–C": 100.4, "Molière": 128.1}, {"distance_Å": 1.3, "r²SCAN": 88.84, "LDA": 85.2, "PBE0": 88.97, "ωB97M-V": 89.93, "Hartree–Fock": 95.15, "MP2": 86.88, "CCSD(T)": 89.34, "ZBL": 103.7, "Kr–C": 63.6, "Molière": 78.96}, {"distance_Å": 1.4, "r²SCAN": 59.86, "LDA": 57.11, "PBE0": 60.18, "ωB97M-V": 61.14, "Hartree–Fock": 64.93, "MP2": 58.71, "CCSD(T)": 60.66, "ZBL": 71.57, "Kr–C": 40.56, "Molière": 48.97}, {"distance_Å": 1.5, "r²SCAN": 39.59, "LDA": 37.02, "PBE0": 39.8, "ωB97M-V": 40.55, "Hartree–Fock": 44.19, "MP2": 38.47, "CCSD(T)": 40.19, "ZBL": 50.19, "Kr–C": 26.02, "Molière": 30.53}, {"distance_Å": 1.6, "r²SCAN": 25.49, "LDA": 23.23, "PBE0": 25.68, "ωB97M-V": 26.33, "Hartree–Fock": 29.8, "MP2": 24.5, "CCSD(T)": 26.01, "ZBL": 35.7, "Kr–C": 16.77, "Molière": 19.11}, {"distance_Å": 1.8, "r²SCAN": 9.325, "LDA": 7.536, "PBE0": 9.48, "ωB97M-V": 9.955, "Hartree–Fock": 12.61, "MP2": 8.653, "CCSD(T)": 9.656, "ZBL": 18.71, "Kr–C": 7.05, "Molière": 7.58}, {"distance_Å": 2.0, "r²SCAN": 1.854, "LDA": 0.417, "PBE0": 1.984, "ωB97M-V": 2.325, "Hartree–Fock": 4.144, "MP2": 1.555, "CCSD(T)": 2.145, "ZBL": 10.19, "Kr–C": 3.002, "Molière": 3.043}, {"distance_Å": 2.2, "r²SCAN": -1.654, "LDA": -2.582, "PBE0": -1.472, "ωB97M-V": -1.08, "Hartree–Fock": 0.048, "MP2": -1.718, "CCSD(T)": -1.284, "ZBL": 5.713, "Kr–C": 1.292, "Molière": 1.234}, {"distance_Å": 2.4, "r²SCAN": -3.097, "LDA": -3.667, "PBE0": -2.912, "ωB97M-V": -2.483, "Hartree–Fock": -1.813, "MP2": -2.907, "CCSD(T)": -2.591, "ZBL": 3.271, "Kr–C": 0.56, "Molière": 0.505}], "closest_approach": {"about": "The turning point of a head-on collision with that energy in the centre-of-mass frame, by interpolating each method's energies.", "values": [{"energy_eV": 1, "distance_Å": {"r²SCAN": 2.036, "LDA": 1.975, "PBE0": 2.043, "ωB97M-V": 2.06, "Hartree–Fock": 2.138, "MP2": 2.025, "CCSD(T)": 2.05, "ZBL": 2.843, "Kr–C": 2.261, "Molière": 2.247}, "formulas'_errors_in_%_of_r²SCAN's_distance": {"ZBL": 39.6, "Kr–C": 11.0, "Molière": 10.3}, "of_the_methods_but_Hartree–Fock": {"spread_in_%_of_r²SCAN's_distance": 4.2, "against_ZBL": "all stop the atoms closer together"}}, {"energy_eV": 3, "distance_Å": {"r²SCAN": 1.957, "LDA": 1.907, "PBE0": 1.962, "ωB97M-V": 1.974, "Hartree–Fock": 2.043, "MP2": 1.944, "CCSD(T)": 1.967, "ZBL": 2.432, "Kr–C": 2.0, "Molière": 2.003}, "formulas'_errors_in_%_of_r²SCAN's_distance": {"ZBL": 24.2, "Kr–C": 2.2, "Molière": 2.3}, "of_the_methods_but_Hartree–Fock": {"spread_in_%_of_r²SCAN's_distance": 3.4, "against_ZBL": "all stop the atoms closer together"}}, {"energy_eV": 10, "distance_Å": {"r²SCAN": 1.788, "LDA": 1.756, "PBE0": 1.79, "ωB97M-V": 1.799, "Hartree–Fock": 1.848, "MP2": 1.775, "CCSD(T)": 1.794, "ZBL": 2.006, "Kr–C": 1.719, "Molière": 1.74}, "formulas'_errors_in_%_of_r²SCAN's_distance": {"ZBL": 12.2, "Kr–C": -3.8, "Molière": -2.7}, "of_the_methods_but_Hartree–Fock": {"spread_in_%_of_r²SCAN's_distance": 2.4, "against_ZBL": "all stop the atoms closer together"}}, {"energy_eV": 30, "distance_Å": {"r²SCAN": 1.564, "LDA": 1.546, "PBE0": 1.565, "ωB97M-V": 1.57, "Hartree–Fock": 1.598, "MP2": 1.556, "CCSD(T)": 1.568, "ZBL": 1.652, "Kr–C": 1.468, "Molière": 1.504}, "formulas'_errors_in_%_of_r²SCAN's_distance": {"ZBL": 5.7, "Kr–C": -6.1, "Molière": -3.8}, "of_the_methods_but_Hartree–Fock": {"spread_in_%_of_r²SCAN's_distance": 1.6, "against_ZBL": "all stop the atoms closer together"}}, {"energy_eV": 100, "distance_Å": {"r²SCAN": 1.27, "LDA": 1.26, "PBE0": 1.27, "ωB97M-V": 1.273, "Hartree–Fock": 1.287, "MP2": 1.264, "CCSD(T)": 1.271, "ZBL": 1.31, "Kr–C": 1.201, "Molière": 1.251}, "formulas'_errors_in_%_of_r²SCAN's_distance": {"ZBL": 3.1, "Kr–C": -5.4, "Molière": -1.5}, "of_the_methods_but_Hartree–Fock": {"spread_in_%_of_r²SCAN's_distance": 1.0, "against_ZBL": "all stop the atoms closer together"}}, {"energy_eV": 300, "distance_Å": {"r²SCAN": 1.002, "LDA": 0.998, "PBE0": 1.002, "ωB97M-V": 1.003, "Hartree–Fock": 1.009, "MP2": 1.0, "CCSD(T)": 1.003, "ZBL": 1.037, "Kr–C": 0.969, "Molière": 1.028}, "formulas'_errors_in_%_of_r²SCAN's_distance": {"ZBL": 3.5, "Kr–C": -3.3, "Molière": 2.5}, "of_the_methods_but_Hartree–Fock": {"spread_in_%_of_r²SCAN's_distance": 0.5, "against_ZBL": "all stop the atoms closer together"}}, {"energy_eV": 1000, "distance_Å": {"r²SCAN": 0.747, "LDA": 0.745, "PBE0": 0.747, "ωB97M-V": 0.747, "Hartree–Fock": 0.749, "MP2": 0.746, "CCSD(T)": 0.747, "ZBL": 0.777, "Kr–C": 0.734, "Molière": 0.793}, "formulas'_errors_in_%_of_r²SCAN's_distance": {"ZBL": 4.1, "Kr–C": -1.8, "Molière": 6.2}, "of_the_methods_but_Hartree–Fock": {"spread_in_%_of_r²SCAN's_distance": 0.2, "against_ZBL": "all stop the atoms closer together"}}, {"energy_eV": 3000, "distance_Å": {"r²SCAN": 0.551, "LDA": 0.55, "PBE0": 0.551, "ωB97M-V": 0.551, "Hartree–Fock": 0.551, "ZBL": 0.574, "Kr–C": 0.545, "Molière": 0.593}, "formulas'_errors_in_%_of_r²SCAN's_distance": {"ZBL": 4.2, "Kr–C": -1.1, "Molière": 7.7}, "of_the_methods_but_Hartree–Fock": {"spread_in_%_of_r²SCAN's_distance": 0.1, "against_ZBL": "all stop the atoms closer together"}}]}, "momentum_transfer_cross_section": {"about": "The classical scattering integral of 1 − cos θ over the impact area, at that energy in the centre-of-mass frame, by our own quadrature. A calculated curve counts only where it's positive, so the pair's attraction is left out. The nuclear stopping is the energy that the moving atom loses to one at rest, integrated over the impact area, and so is that area times half its loss in a head-on collision. It's for the elements' mean masses, and leaves out electronic stopping.", "values": [{"energy_eV": 100, "area_Å²": {"r²SCAN": 5.85, "LDA": 5.76, "PBE0": 5.86, "ωB97M-V": 5.89, "Hartree–Fock": 6.02, "MP2": 5.81, "CCSD(T)": 5.87, "ZBL": 6.18, "Kr–C": 5.1, "Molière": 5.47}, "formulas'_errors_in_%_of_r²SCAN's_area": {"ZBL": 5.5, "Kr–C": -12.8, "Molière": -6.5}, "nuclear_stopping": {"I on Ta": {"energy_in_the_laboratory_eV": 170, "eV_Å²": {"r²SCAN": 483.0, "ZBL": 509.0}}, "Ta on I": {"energy_in_the_laboratory_eV": 243, "eV_Å²": {"r²SCAN": 688.0, "ZBL": 726.0}}}}, {"energy_eV": 300, "area_Å²": {"r²SCAN": 3.73, "LDA": 3.7, "PBE0": 3.73, "ωB97M-V": 3.74, "Hartree–Fock": 3.8, "MP2": 3.71, "CCSD(T)": 3.74, "ZBL": 3.94, "Kr–C": 3.4, "Molière": 3.78}, "formulas'_errors_in_%_of_r²SCAN's_area": {"ZBL": 5.5, "Kr–C": -8.8, "Molière": 1.2}, "nuclear_stopping": {"I on Ta": {"energy_in_the_laboratory_eV": 510, "eV_Å²": {"r²SCAN": 923.0, "ZBL": 974.0}}, "Ta on I": {"energy_in_the_laboratory_eV": 728, "eV_Å²": {"r²SCAN": 1320.0, "ZBL": 1390.0}}}}, {"energy_eV": 1000, "area_Å²": {"r²SCAN": 2.11, "LDA": 2.1, "PBE0": 2.11, "ωB97M-V": 2.11, "Hartree–Fock": 2.12, "MP2": 2.11, "CCSD(T)": 2.11, "ZBL": 2.27, "Kr–C": 2.02, "Molière": 2.33}, "formulas'_errors_in_%_of_r²SCAN's_area": {"ZBL": 7.7, "Kr–C": -4.3, "Molière": 10.5}, "nuclear_stopping": {"I on Ta": {"energy_in_the_laboratory_eV": 1701, "eV_Å²": {"r²SCAN": 1740.0, "ZBL": 1870.0}}, "Ta on I": {"energy_in_the_laboratory_eV": 2426, "eV_Å²": {"r²SCAN": 2480.0, "ZBL": 2670.0}}}}, {"energy_eV": 3000, "area_Å²": {"r²SCAN": 1.19, "LDA": 1.18, "PBE0": 1.19, "ωB97M-V": 1.19, "Hartree–Fock": 1.19, "ZBL": 1.28, "Kr–C": 1.15, "Molière": 1.37}, "formulas'_errors_in_%_of_r²SCAN's_area": {"ZBL": 8.2, "Kr–C": -2.8, "Molière": 15.1}, "nuclear_stopping": {"I on Ta": {"energy_in_the_laboratory_eV": 5104, "eV_Å²": {"r²SCAN": 2930.0, "ZBL": 3180.0}}, "Ta on I": {"energy_in_the_laboratory_eV": 7278, "eV_Å²": {"r²SCAN": 4180.0, "ZBL": 4530.0}}}}]}, "electronic_states": {"about": "In r²SCAN. The screening is the energy as a share of the bare nuclei's repulsion. The spin is the excess of electrons with one spin over those with the other, or 2S. Where S² is well over S(S + 1), the determinant mixes several spin states, and its spin needn't be the true ground state's. Other methods' spins are given where their lowest configuration's differs. A dipole is positive if the second atom's end is. The next configuration's energy is over the lowest's, and is given only where one that was run lies within 1 eV. It has to differ in its numbers of σ, π, δ or φ electrons, or of doubly filled orbitals.", "values": [{"distance_Å": 0.4, "screening": 0.0601, "electrons": "43 σ, 52 π, 24 δ, 7 φ", "spin": 2, "S²": 2.01, "highest_filled_level_eV": -5.23, "dipole_D": 1.41, "starts_tried": 15}, {"distance_Å": 0.45, "screening": 0.0467, "electrons": "44 σ, 52 π, 24 δ, 6 φ", "spin": 0, "S²": 1.0, "highest_filled_level_eV": -4.77, "dipole_D": 3.2, "spin_in_other_methods": {"LDA": 2, "PBE0": 2, "ωB97M-V": 2, "Hartree–Fock": 2}, "next_configuration_eV": 0.85, "starts_tried": 18}, {"distance_Å": 0.5, "screening": 0.037, "electrons": "45 σ, 52 π, 24 δ, 5 φ", "spin": 2, "S²": 2.0, "highest_filled_level_eV": -5.44, "dipole_D": 3.16, "next_configuration_eV": 0.88, "starts_tried": 18}, {"distance_Å": 0.6, "screening": 0.0242, "electrons": "46 σ, 52 π, 24 δ, 4 φ", "spin": 0, "S²": 0.0, "highest_filled_level_eV": -4.74, "dipole_D": -2.0, "starts_tried": 11}, {"distance_Å": 0.7, "screening": 0.0162, "electrons": "46 σ, 52 π, 24 δ, 4 φ", "spin": 0, "S²": 0.0, "highest_filled_level_eV": -4.36, "dipole_D": -3.11, "starts_tried": 8}, {"distance_Å": 0.8, "screening": 0.0109, "electrons": "46 σ, 52 π, 24 δ, 4 φ", "spin": 0, "S²": 0.0, "highest_filled_level_eV": -4.23, "dipole_D": -3.41, "starts_tried": 7}, {"distance_Å": 0.9, "screening": 0.00761, "electrons": "46 σ, 52 π, 24 δ, 4 φ", "spin": 0, "S²": 0.0, "highest_filled_level_eV": -4.28, "dipole_D": -3.17, "starts_tried": 7}, {"distance_Å": 1.0, "screening": 0.00543, "electrons": "46 σ, 52 π, 24 δ, 4 φ", "spin": 0, "S²": 0.0, "highest_filled_level_eV": -4.43, "dipole_D": -2.54, "starts_tried": 7}, {"distance_Å": 1.1, "screening": 0.00391, "electrons": "46 σ, 52 π, 24 δ, 4 φ", "spin": 0, "S²": 0.0, "highest_filled_level_eV": -4.6, "dipole_D": -1.75, "starts_tried": 12}, {"distance_Å": 1.2, "screening": 0.00283, "electrons": "46 σ, 52 π, 24 δ, 4 φ", "spin": 0, "S²": 0.0, "highest_filled_level_eV": -4.45, "dipole_D": -1.17, "starts_tried": 17}, {"distance_Å": 1.3, "screening": 0.00207, "electrons": "46 σ, 52 π, 24 δ, 4 φ", "spin": 0, "S²": 0.0, "highest_filled_level_eV": -3.67, "dipole_D": -0.87, "spin_in_other_methods": {"Hartree–Fock": 4}, "next_configuration_eV": 0.29, "starts_tried": 19}, {"distance_Å": 1.4, "screening": 0.0015, "electrons": "47 σ, 52 π, 23 δ, 4 φ", "spin": 2, "S²": 2.01, "highest_filled_level_eV": -3.55, "dipole_D": -0.58, "spin_in_other_methods": {"Hartree–Fock": 4}, "next_configuration_eV": 0.29, "starts_tried": 22}, {"distance_Å": 1.5, "screening": 0.00107, "electrons": "48 σ, 52 π, 22 δ, 4 φ", "spin": 0, "S²": 1.01, "highest_filled_level_eV": -4.1, "dipole_D": 0.46, "spin_in_other_methods": {"LDA": 2, "PBE0": 2, "ωB97M-V": 2, "Hartree–Fock": 4, "MP2": 2, "CCSD(T)": 2}, "next_configuration_eV": 0.39, "starts_tried": 21}, {"distance_Å": 1.6, "screening": 0.000732, "electrons": "48 σ, 52 π, 22 δ, 4 φ", "spin": 0, "S²": 1.01, "highest_filled_level_eV": -3.96, "dipole_D": 0.62, "spin_in_other_methods": {"LDA": 2, "PBE0": 2, "ωB97M-V": 2, "Hartree–Fock": 4, "MP2": 2, "CCSD(T)": 2}, "next_configuration_eV": 0.54, "starts_tried": 19}, {"distance_Å": 1.8, "screening": 0.000301, "electrons": "48 σ, 52 π, 22 δ, 4 φ", "spin": 0, "S²": 1.01, "highest_filled_level_eV": -3.61, "dipole_D": 0.53, "spin_in_other_methods": {"LDA": 2, "PBE0": 2, "ωB97M-V": 2, "Hartree–Fock": 4, "MP2": 2, "CCSD(T)": 2}, "next_configuration_eV": 0.36, "starts_tried": 19}, {"distance_Å": 2.0, "screening": 6.66e-05, "electrons": "48 σ, 52 π, 22 δ, 4 φ", "spin": 0, "S²": 1.01, "highest_filled_level_eV": -3.65, "dipole_D": 0.32, "spin_in_other_methods": {"LDA": 2, "PBE0": 2, "ωB97M-V": 2, "Hartree–Fock": 4, "MP2": 2, "CCSD(T)": 2}, "next_configuration_eV": 0.04, "starts_tried": 26}, {"distance_Å": 2.2, "screening": -6.53e-05, "electrons": "47 σ, 53 π, 22 δ, 4 φ", "spin": 4, "S²": 6.02, "highest_filled_level_eV": -3.63, "dipole_D": 1.21, "spin_in_other_methods": {"LDA": 2, "ωB97M-V": 2, "MP2": 2, "CCSD(T)": 2}, "next_configuration_eV": 0.28, "starts_tried": 21}, {"distance_Å": 2.4, "screening": -0.000133, "electrons": "47 σ, 53 π, 22 δ, 4 φ", "spin": 4, "S²": 6.02, "highest_filled_level_eV": -3.96, "dipole_D": 1.78, "spin_in_other_methods": {"LDA": 2, "ωB97M-V": 2, "CCSD(T)": 2}, "next_configuration_eV": 0.19, "starts_tried": 23}]}, "convergence_with_the_basis": [{"distance_Å": 0.6, "r²SCAN_eV": {"double_zeta": 2277.8, "triple_zeta": 2250.2, "quadruple_zeta": 2240.3}, "triple_over_quadruple_in_%": 0.4}, {"distance_Å": 1.0, "r²SCAN_eV": {"double_zeta": 309.3, "triple_zeta": 302.6, "quadruple_zeta": 300.2}, "triple_over_quadruple_in_%": 0.8}, {"distance_Å": 1.6, "r²SCAN_eV": {"double_zeta": 25.91, "triple_zeta": 25.49, "quadruple_zeta": 25.17}, "triple_over_quadruple_in_%": 1.3}, {"distance_Å": 2.0, "r²SCAN_eV": {"double_zeta": 1.959, "triple_zeta": 1.854, "quadruple_zeta": 1.787}, "triple_over_quadruple_in_%": 3.8}], "against_VASP": {"about": "How close VASP's PAW files can come. These are other runs than those above: r²SCAN without spin and with Fermi smearing of 0.3 eV, for the pair and its atoms, so that both codes treat spin and occupations alike. The values are free energies. VASP had its PBE-made files, a cubic box of 11 Å and the stated cutoff. Its error is against PySCF with all electrons, and includes those of its frozen cores, its overlapping spheres, its cutoff and its box, and that of PySCF's basis. The box's reached 3.5% in tests with Cs, at 3 eV. VASP's error is given as a percentage only where the all-electron repulsion is over 3 eV. A null is a run that didn't converge or finish, as VASP's may not where its spheres overlap far.", "values": [{"distance_Å": 1.1, "all_electrons_eV": 197.7, "VASP_eV": {"I and Ta at 400 eV": 76.69, "I and Ta_pv at 400 eV": 95.49, "I_sv_GW and Ta_sv_GW at 900 eV": 208.7}, "error_in_%": {"I and Ta at 400 eV": -61.2, "I and Ta_pv at 400 eV": -51.7, "I_sv_GW and Ta_sv_GW at 900 eV": 5.6}}, {"distance_Å": 1.2, "all_electrons_eV": 131.0, "VASP_eV": {"I and Ta at 400 eV": 61.25, "I and Ta_pv at 400 eV": 73.26, "I_sv_GW and Ta_sv_GW at 900 eV": 135.7}, "error_in_%": {"I and Ta at 400 eV": -53.2, "I and Ta_pv at 400 eV": -44.1, "I_sv_GW and Ta_sv_GW at 900 eV": 3.6}}, {"distance_Å": 1.3, "all_electrons_eV": 88.04, "VASP_eV": {"I and Ta at 400 eV": 49.29, "I and Ta_pv at 400 eV": 57.02, "I_sv_GW and Ta_sv_GW at 900 eV": 90.22}, "error_in_%": {"I and Ta at 400 eV": -44.0, "I and Ta_pv at 400 eV": -35.2, "I_sv_GW and Ta_sv_GW at 900 eV": 2.5}}, {"distance_Å": 1.4, "all_electrons_eV": 59.46, "VASP_eV": {"I and Ta at 400 eV": 39.31, "I and Ta_pv at 400 eV": 43.9, "I_sv_GW and Ta_sv_GW at 900 eV": 60.58}, "error_in_%": {"I and Ta at 400 eV": -33.9, "I and Ta_pv at 400 eV": -26.2, "I_sv_GW and Ta_sv_GW at 900 eV": 1.9}}, {"distance_Å": 1.5, "all_electrons_eV": 39.26, "VASP_eV": {"I and Ta at 400 eV": 29.9, "I and Ta_pv at 400 eV": 32.22, "I_sv_GW and Ta_sv_GW at 900 eV": 39.96}, "error_in_%": {"I and Ta at 400 eV": -23.8, "I and Ta_pv at 400 eV": -17.9, "I_sv_GW and Ta_sv_GW at 900 eV": 1.8}}, {"distance_Å": 1.6, "all_electrons_eV": 25.19, "VASP_eV": {"I and Ta at 400 eV": 21.24, "I and Ta_pv at 400 eV": 22.31, "I_sv_GW and Ta_sv_GW at 900 eV": 25.56}, "error_in_%": {"I and Ta at 400 eV": -15.7, "I and Ta_pv at 400 eV": -11.4, "I_sv_GW and Ta_sv_GW at 900 eV": 1.5}}, {"distance_Å": 1.8, "all_electrons_eV": 8.93, "VASP_eV": {"I and Ta at 400 eV": 8.179, "I and Ta_pv at 400 eV": 8.53, "I_sv_GW and Ta_sv_GW at 900 eV": 8.995}, "error_in_%": {"I and Ta at 400 eV": -8.4, "I and Ta_pv at 400 eV": -4.5, "I_sv_GW and Ta_sv_GW at 900 eV": 0.7}}, {"distance_Å": 2.0, "all_electrons_eV": 1.374, "VASP_eV": {"I and Ta at 400 eV": 1.131, "I and Ta_pv at 400 eV": 1.288, "I_sv_GW and Ta_sv_GW at 900 eV": 1.369}}, {"distance_Å": 2.2, "all_electrons_eV": -1.941, "VASP_eV": {"I and Ta at 400 eV": -2.041, "I and Ta_pv at 400 eV": -1.975, "I_sv_GW and Ta_sv_GW at 900 eV": -1.95}}, {"distance_Å": 2.4, "all_electrons_eV": -3.177, "VASP_eV": {"I and Ta at 400 eV": -3.208, "I and Ta_pv at 400 eV": -3.183, "I_sv_GW and Ta_sv_GW at 900 eV": -3.177}}]}, "notes_on_the_results": {"doubts": ["At 2, 2.4 Å a coupled-cluster amplitude is over 0.25, so one determinant describes the pair poorly, and MP2 and CCSD(T) are less sure there."]}, "run_times": ["a free atom's levels in PySCF, in r²SCAN and then Hartree–Fock, to choose its frozen core, 2 runs (1 atoms): 10 to 37 s each on 16 vCPUs (AMD EPYC).", "all-electron runs of a free atom in PySCF: a search of its configurations in r²SCAN, and then LDA, PBE0, ωB97M-V, Hartree–Fock, MP2 and CCSD(T), 2 runs (1 atoms): 57 to 904 s each on 16 vCPUs (AMD EPYC).", "all-electron runs of the pair at each distance in PySCF: a search of its configurations in r²SCAN, and then LDA, PBE0, ωB97M-V, Hartree–Fock, MP2 and CCSD(T) (2 atoms): 16,135 s on 32 vCPUs (AMD EPYC).", "a search of the pair's configurations, in all-electron Hartree–Fock in PySCF (2 atoms): 5,166 s on 32 vCPUs (Intel Xeon).", "all-electron runs of a free atom in PySCF, from each high-spin filling of its s and d orbitals: r²SCAN, LDA, PBE0, ωB97M-V, Hartree–Fock, MP2 and CCSD(T) (1 atoms): 294 s on 16 vCPUs (AMD EPYC).", "all-electron r²SCAN single points without spin in PySCF, of the pair and its atoms (2 atoms): 332 s on 16 vCPUs (AMD EPYC)."]}